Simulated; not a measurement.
{"formula": "AgZnScF6", "space_group": "P-31c", "property": "Bader charges", "method": {"name": "r²SCAN, with Bader's analysis of the density", "program": "our DFT code", "known_error": "In our tests on over 100 crystals, our DFT code's and VASP's mean charges of an element differed by 0.01 e in the median, and by about 0.3 e at most, in perchlorates, where our DFT code's match a calculation with all the electrons."}, "notes": ["A Bader charge is not an oxidation state: in a salt it's usually smaller, and in an alloy it also counts how the atoms share the space.", "Our own script averages the atoms' charges, and gives any maximum of the density on a bond between two like atoms of a non-metal or metalloid to those atoms.", "The remaining notes are on the crystal's structure and ground state.", "r²SCAN puts Cu's and Ag's filled d levels too high, so such a compound's gap is typically 1 to 2 eV too narrow, and can close."], "values": {"mean_charges_e": {"Ag": 0.83, "Zn": 1.52, "Sc": 2.24, "F": -0.77}, "mean_basin_volumes_Å3": {"Ag": 20.5, "Zn": 8.7, "Sc": 8.2, "F": 15.1}}, "structure": {"cell": {"a": 5.444, "c": 10.007}, "sites": [["Ag", "2b", 0, 0, 0], ["Zn", "2c", "1/3", "2/3", 0.25], ["Sc", "2d", "2/3", "1/3", 0.25], ["F", "12i", 0.0014, 0.3727, 0.642]], "relaxed_in": "r²SCAN", "starting_structure": "a calculated one from the Alexandria database"}, "ground_state": {"method": "r²SCAN", "program": "our DFT code", "energy_above_hull_meV_per_atom": 49, "magnetic_order": "none"}, "run_times": {"this_property": ["Our DFT code, r²SCAN single point with Bader charges (18 atoms, 196 k-points): 24 s on 4 vCPUs (AMD EPYC)."]}}